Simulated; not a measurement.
{"material": "amorphous Al₀.₆Nd₀.₄O₁.₅ on Si", "family": "amorphous insulators on silicon, germanium and other cubic channels", "design": {"channel": "Si", "host": "Al", "guest": "Nd", "share": 0.4, "nitrogen": 0}, "what": "one periodic stack of amorphous Al₀.₆Nd₀.₄O₁.₅ and Si(001), with two interfaces", "formula": "Al29Nd19O88Si88", "method": "A stack is periodic, with two abrupt interfaces on Si(001), and has no native oxide, interlayer, hydrogen or fixed charge. The insulator has just enough extra anions to take the electrons of the faces' cut bonds. The insulator was melted and quenched between the faces by the learned potential PET-MAD, with every mass set to 25 u, under restraints that keep the channel whole, its back bonds free of anions, the anions apart and the film unpolarised. Then r²SCAN relaxed it for up to about eight steps at one k-point, with the channel's inner planes held, and lined up the two sides by the potentials at their atoms. The insulator's edges are medians over 6 cells of the glass alone, which PET-MAD quenched and r²SCAN relaxed. They are from PBE0 with 1/ε∞ of exact exchange, in one snapshot of PET-MAD's zero-point and 300 K vibrations. The channel's edges are HSE06's at r²SCAN's lattice, with the valence edge raised as spin–orbit coupling raises r²SCAN's. The code is our DFT code, but for the channel's lattice and spin–orbit shift and the glass's ε∞, which are VASP's.", "check_against_measurements": {"summary": "This method failed its check, against internal photoemission from one group on 12 channels and photoemission from seven groups on silicon. Between channels, a change in the insulator's conduction edge over the channel's valence edge was 0.68 eV off (root mean square), where 0.5 was allowed and predicting no change gives 0.70. A change of insulator was 0.69 eV off for electrons, against 0.64, and 0.87 for holes, against 0.92. Without silica, both were about twice as far off as predicting no change. Against internal photoemission, the conduction edges of insulators other than silica lay 0.5 eV too low on silicon, on average, and 0.5 eV too high on germanium. Barriers for holes were 0.7 eV too high on average, and Al₂O₃'s and HfO₂'s on silicon 0.9 to 2.3 eV too high. Nine of the alloy channels weren't compared, SiGe among them. The channel's gap, which the barrier for electrons subtracts, is unchecked, as are the density, the permittivity and the bonds.", "properties": {}}, "known_limit": "Where our DFT code holds a lanthanide's 4f shell in the core, it uses pslibrary's PAW files with an added f projector. That projector was set by agreement with VASP, so a repeat in VASP isn't wholly independent.", "caveats": ["The potential feels no long-range field, and it sets where the ions near the interface end up, and so the interface's dipole. Melting eight pairs again in r²SCAN moved their mean barriers by up to 0.7 eV, and the standard errors leave that out.", "A stack has a gap if r²SCAN gives it over 0.3 eV at its one k-point. The others are averaged in, and the mean is unsound if they are the majority.", "The learned potential treated Nd as La. DFT has Nd with its 4f shell in the core, so the edges leave out any 4f levels.", "By our own rule, a cell is partly crystallised if its cations' strongest Bragg peak is over half a perfect crystal's. Glassy ones have 0.15 to 0.4 of it, and some lie between.", "The hybrid's gaps of these glasses can miss those of real films by about 2 eV either way. Silica's is 9.9 eV against a measured 8.9 (Afanas'ev and Stesmans, 2000)."], "why_null": "On silicon, melts by this potential put the conduction edges of Al₂O₃, AlN and ZrO₂ 0.9 to 1.7 eV below those from internal photoemission, so such melts' barriers are left null where the cations are mostly Al or mostly Zr.", "against_photoemission": "This very pair wasn't compared. In the check's Al₂O₃ on Si, the insulator's conduction edge over the channel's valence edge is 1.37 eV below the median of 4 series of measurements (whose values span 0.6 eV), and the barrier for holes is 1.87 eV above the median of 6 series of measurements (whose values span 1.0 eV). This design may miss by another amount.", "this_stack": {"electron_barrier_ev": null, "hole_barrier_ev": null, "r2scan_gap_at_one_k_point_ev": 1.291}, "mean_of_all_stacks": {"electron_barrier_ev": null, "hole_barrier_ev": null, "percent_with_a_gap": 100.0}, "partly_crystallised": false, "strongest_bragg_peak_of_the_cations": 0.211, "mean_atom_of_the_channel_faces": {"bonds_to_insulator_anions": 2.0, "bonds_to_insulator_cations": 0.0, "bonds_along_the_face": 0.0, "share_with_under_four_bonds": 0.0}, "largest_force_left_ev_angstrom": 0.125, "quench_ps": 14.1, "structure_from_learned_potential": {"lattice_angstrom": [[10.88, 0.0, 0.0], [0.0, 10.88, 0.0], [0.0, 0.0, 31.569]], "sites_fractional": [["Si", 0.9789, 0.9821, 0.4299], ["Si", 0.277, 0.2635, 0.4277], ["Si", 0.0309, 0.5038, 0.4258], ["Si", 0.2466, 0.7179, 0.4321], ["Si", 0.5229, 0.0239, 0.4315], ["Si", 0.7269, 0.2361, 0.4367], ["Si", 0.4822, 0.471, 0.4318], ["Si", 0.7654, 0.7694, 0.4296], ["Si", 0.1333, 0.3659, 0.3834], ["Si", 0.3856, 0.1259, 0.3859], ["Si", 0.1308, 0.8704, 0.3919], ["Si", 0.3873, 0.6219, 0.3877], ["Si", 0.6257, 0.37, 0.3892], ["Si", 0.8746, 0.1323, 0.3908], ["Si", 0.626, 0.878, 0.3879], ["Si", 0.8788, 0.6226, 0.3902], ["Si", 0.9984, 0.2475, 0.3442], ["Si", 0.2508, 0.9985, 0.3466], ["Si", 0.0026, 0.7499, 0.346], ["Si", 0.2562, 0.5013, 0.3438], ["Si", 0.5042, 0.2521, 0.3431], ["Si", 0.7507, 0.0057, 0.3455], ["Si", 0.5034, 0.7523, 0.3448], ["Si", 0.7511, 0.5001, 0.3467], ["Si", 0.125, 0.125, 0.3015], ["Si", 0.375, 0.375, 0.3015], ["Si", 0.125, 0.625, 0.3015], ["Si", 0.375, 0.875, 0.3015], ["Si", 0.625, 0.125, 0.3015], ["Si", 0.875, 0.375, 0.3015], ["Si", 0.625, 0.625, 0.3015], ["Si", 0.875, 0.875, 0.3015], ["Si", 0.0, 0.0, 0.2585], ["Si", 0.25, 0.25, 0.2585], ["Si", 0.0, 0.5, 0.2585], ["Si", 0.25, 0.75, 0.2585], ["Si", 0.5, 0.0, 0.2585], ["Si", 0.75, 0.25, 0.2585], ["Si", 0.5, 0.5, 0.2585], ["Si", 0.75, 0.75, 0.2585], ["Si", 0.125, 0.375, 0.2154], ["Si", 0.375, 0.125, 0.2154], ["Si", 0.125, 0.875, 0.2154], ["Si", 0.375, 0.625, 0.2154], ["Si", 0.625, 0.375, 0.2154], ["Si", 0.875, 0.125, 0.2154], ["Si", 0.625, 0.875, 0.2154], ["Si", 0.875, 0.625, 0.2154], ["Si", 0.0, 0.25, 0.1723], ["Si", 0.25, 0.0, 0.1723], ["Si", 0.0, 0.75, 0.1723], ["Si", 0.25, 0.5, 0.1723], ["Si", 0.5, 0.25, 0.1723], ["Si", 0.75, 0.0, 0.1723], ["Si", 0.5, 0.75, 0.1723], ["Si", 0.75, 0.5, 0.1723], ["Si", 0.125, 0.125, 0.1292], ["Si", 0.375, 0.375, 0.1292], ["Si", 0.125, 0.625, 0.1292], ["Si", 0.375, 0.875, 0.1292], ["Si", 0.625, 0.125, 0.1292], ["Si", 0.875, 0.375, 0.1292], ["Si", 0.625, 0.625, 0.1292], ["Si", 0.875, 0.875, 0.1292], ["Si", 0.003, 0.9939, 0.0868], ["Si", 0.2514, 0.2521, 0.0854], ["Si", 0.0004, 0.4985, 0.0861], ["Si", 0.2523, 0.7522, 0.0846], ["Si", 0.4968, 0.0011, 0.0859], ["Si", 0.7503, 0.2529, 0.0849], ["Si", 0.5009, 0.4973, 0.0851], ["Si", 0.7528, 0.7522, 0.0876], ["Si", 0.1282, 0.3784, 0.0419], ["Si", 0.3751, 0.1279, 0.0412], ["Si", 0.1296, 0.881, 0.0403], ["Si", 0.3783, 0.6233, 0.042], ["Si", 0.6304, 0.3826, 0.0392], ["Si", 0.8783, 0.1185, 0.0458], ["Si", 0.6332, 0.8802, 0.0454], ["Si", 0.8809, 0.6329, 0.0449], ["Si", 0.0124, 0.2312, 0.0051], ["Si", 0.2218, 0.0329, 0.9952], ["Si", 0.0216, 0.7358, 0.9996], ["Si", 0.2297, 0.525, 0.9976], ["Si", 0.5227, 0.234, 0.9995], ["Si", 0.7394, 0.0191, 0.9997], ["Si", 0.5246, 0.7408, 0.0048], ["Si", 0.7354, 0.541, 0.0006], ["O", 0.0182, 0.6639, 0.6507], ["O", 0.2177, 0.8307, 0.681], ["O", 0.0603, 0.335, 0.6857], ["O", 0.9794, 0.9729, 0.8007], ["Al", 0.1827, 0.447, 0.9058], ["O", 0.8293, 0.9076, 0.6133], ["Nd", 0.938, 0.8815, 0.5233], ["O", 0.0238, 0.442, 0.9081], ["O", 0.4278, 0.1317, 0.8676], ["O", 0.1286, 0.6344, 0.9871], ["Al", 0.8527, 0.3879, 0.7634], ["O", 0.5004, 0.2496, 0.514], ["O", 0.6758, 0.7057, 0.7167], ["O", 0.3607, 0.3844, 0.4409], ["Al", 0.8919, 0.8559, 0.8262], ["Nd", 0.1165, 0.9829, 0.8893], ["Al", 0.0898, 0.4403, 0.7268], ["O", 0.6606, 0.1121, 0.8902], ["Al", 0.8856, 0.5725, 0.5328], ["O", 0.407, 0.0012, 0.6624], ["O", 0.7691, 0.969, 0.9511], ["O", 0.6298, 0.1223, 0.992], ["Al", 0.6324, 0.052, 0.749], ["O", 0.7294, 0.5231, 0.5318], ["O", 0.0967, 0.6474, 0.8005], ["Al", 0.3371, 0.1384, 0.6784], ["O", 0.8454, 0.7497, 0.786], ["Al", 0.5766, 0.1762, 0.8502], ["O", 0.9205, 0.2894, 0.9711], ["O", 0.0136, 0.4224, 0.4687], ["O", 0.6227, 0.1765, 0.7156], ["O", 0.5616, 0.5454, 0.7746], ["Al", 0.7976, 0.0392, 0.899], ["O", 0.7844, 0.4525, 0.626], ["O", 0.6816, 0.5812, 0.863], ["O", 0.3554, 0.2916, 0.8052], ["O", 0.5401, 0.4932, 0.4794], ["Nd", 0.9924, 0.2832, 0.8476], ["O", 0.0292, 0.7736, 0.7312], ["O", 0.2251, 0.8164, 0.8601], ["O", 0.0203, 0.0369, 0.4757], ["Al", 0.8906, 0.3993, 0.9339], ["Nd", 0.9953, 0.455, 0.6244], ["O", 0.3749, 0.5597, 0.5521], ["O", 0.8451, 0.4342, 0.8157], ["Nd", 0.0258, 0.2511, 0.5147], ["O", 0.637, 0.6703, 0.5939], ["O", 0.3432, 0.0991, 0.5558], ["O", 0.207, 0.5764, 0.8732], ["O", 0.3314, 0.7866, 0.7608], ["Al", 0.2992, 0.2111, 0.8495], ["O", 0.1915, 0.0982, 0.8341], ["Al", 0.8422, 0.067, 0.6061], ["O", 0.9603, 0.7835, 0.9562], ["O", 0.3449, 0.3925, 0.7302], ["O", 0.6089, 0.3299, 0.8373], ["O", 0.2635, 0.987, 0.9479], ["Al", 0.686, 0.5165, 0.5881], ["Nd", 0.7962, 0.7354, 0.9148], ["O", 0.1898, 0.3448, 0.5451], ["O", 0.2518, 0.1929, 0.473], ["O", 0.7762, 0.9773, 0.7532], ["O", 0.6895, 0.1313, 0.6031], ["Nd", 0.4395, 0.8078, 0.6894], ["Al", 0.1167, 0.6954, 0.8526], ["Al", 0.6173, 0.3847, 0.5146], ["Al", 0.313, 0.6192, 0.5999], ["Al", 0.5874, 0.6367, 0.8214], ["O", 0.9638, 0.4433, 0.5528], ["O", 0.4341, 0.6521, 0.8377], ["O", 0.6444, 0.1097, 0.4454], ["Al", 0.0322, 0.7284, 0.6005], ["O", 0.141, 0.6062, 0.4372], ["O", 0.5781, 0.1059, 0.7987], ["O", 0.0784, 0.8677, 0.5789], ["O", 0.8713, 0.8759, 0.4449], ["O", 0.2744, 0.4842, 0.9505], ["Al", 0.379, 0.1371, 0.5037], ["O", 0.4638, 0.8106, 0.9653], ["O", 0.879, 0.0903, 0.5502], ["O", 0.4835, 0.8698, 0.8836], ["O", 0.3202, 0.4922, 0.635], ["O", 0.6855, 0.7213, 0.4686], ["O", 0.6957, 0.8665, 0.5424], ["Al", 0.9086, 0.0714, 0.7613], ["Al", 0.7484, 0.7884, 0.5894], ["Al", 0.7043, 0.816, 0.757], ["O", 0.0188, 0.0772, 0.72], ["O", 0.558, 0.9138, 0.7399], ["O", 0.5387, 0.4879, 0.6859], ["Al", 0.7288, 0.427, 0.8545], ["O", 0.4604, 0.0106, 0.4791], ["Nd", 0.5445, 0.3204, 0.7661], ["O", 0.9496, 0.511, 0.7428], ["O", 0.6342, 0.6479, 0.9839], ["O", 0.4636, 0.2449, 0.9539], ["O", 0.7286, 0.415, 0.7295], ["Nd", 0.6693, 0.2829, 0.655], ["O", 0.1509, 0.6229, 0.585], ["O", 0.2932, 0.1397, 0.7327], ["O", 0.792, 0.9046, 0.8669], ["O", 0.208, 0.3088, 0.8794], ["O", 0.7364, 0.2903, 0.4861], ["O", 0.307, 0.726, 0.479], ["O", 0.1296, 0.3557, 0.772], ["Nd", 0.2641, 0.9514, 0.6066], ["Nd", 0.657, 0.0829, 0.5339], ["Nd", 0.3709, 0.3253, 0.5792], ["O", 0.1786, 0.5707, 0.7139], ["Nd", 0.1758, 0.5512, 0.5145], ["O", 0.9817, 0.669, 0.504], ["Al", 0.1177, 0.708, 0.6913], ["O", 0.3715, 0.7628, 0.6131], ["O", 0.8099, 0.3425, 0.8913], ["O", 0.622, 0.7854, 0.8049], ["Al", 0.3933, 0.4236, 0.678], ["Nd", 0.1619, 0.9349, 0.751], ["O", 0.8822, 0.6872, 0.5776], ["O", 0.4194, 0.2702, 0.6575], ["O", 0.5863, 0.3932, 0.5731], ["O", 0.8058, 0.5224, 0.955], ["Al", 0.6396, 0.553, 0.7238], ["Al", 0.9704, 0.6626, 0.7659], ["Nd", 0.3723, 0.7053, 0.9054], ["Nd", 0.5348, 0.6953, 0.5189], ["Nd", 0.4468, 0.9022, 0.8155], ["Al", 0.2645, 0.2767, 0.7601], ["O", 0.9408, 0.1052, 0.888], ["O", 0.1122, 0.1341, 0.9834], ["O", 0.9232, 0.1686, 0.6392], ["O", 0.9774, 0.7677, 0.8649], ["Al", 0.0482, 0.1715, 0.6752], ["O", 0.8804, 0.2278, 0.7731], ["Nd", 0.303, 0.5821, 0.784], ["Nd", 0.4874, 0.0286, 0.933], ["O", 0.1914, 0.1301, 0.6514]]}, "structure_after_r2scan": {"lattice_angstrom": [[10.88, 0.0, 0.0], [0.0, 10.88, 0.0], [0.0, 0.0, 31.569]], "sites_fractional": [["Si", 0.9735, 0.9826, 0.432], ["Si", 0.2692, 0.2646, 0.4274], ["Si", 0.028, 0.5053, 0.4258], ["Si", 0.2444, 0.7167, 0.4334], ["Si", 0.5154, 0.0254, 0.4322], ["Si", 0.7183, 0.2371, 0.4372], ["Si", 0.4737, 0.4711, 0.4313], ["Si", 0.7602, 0.7687, 0.4307], ["Si", 0.1283, 0.3676, 0.383], ["Si", 0.38, 0.1265, 0.3862], ["Si", 0.127, 0.8705, 0.3939], ["Si", 0.382, 0.6232, 0.3875], ["Si", 0.6208, 0.3715, 0.3894], ["Si", 0.8712, 0.1332, 0.3921], ["Si", 0.6211, 0.8778, 0.389], ["Si", 0.8758, 0.6242, 0.391], ["Si", 0.9958, 0.2461, 0.3442], ["Si", 0.2479, 0.9962, 0.3468], ["Si", 0.0017, 0.7495, 0.3465], ["Si", 0.2544, 0.5001, 0.3435], ["Si", 0.5019, 0.2503, 0.3432], ["Si", 0.748, 0.0049, 0.3461], ["Si", 0.5018, 0.7516, 0.3447], ["Si", 0.7505, 0.4999, 0.3467], ["Si", 0.125, 0.125, 0.3015], ["Si", 0.375, 0.375, 0.3015], ["Si", 0.125, 0.625, 0.3015], ["Si", 0.375, 0.875, 0.3015], ["Si", 0.625, 0.125, 0.3015], ["Si", 0.875, 0.375, 0.3015], ["Si", 0.625, 0.625, 0.3015], ["Si", 0.875, 0.875, 0.3015], ["Si", 0.0, 0.0, 0.2585], ["Si", 0.25, 0.25, 0.2585], ["Si", 0.0, 0.5, 0.2585], ["Si", 0.25, 0.75, 0.2585], ["Si", 0.5, 0.0, 0.2585], ["Si", 0.75, 0.25, 0.2585], ["Si", 0.5, 0.5, 0.2585], ["Si", 0.75, 0.75, 0.2585], ["Si", 0.125, 0.375, 0.2154], ["Si", 0.375, 0.125, 0.2154], ["Si", 0.125, 0.875, 0.2154], ["Si", 0.375, 0.625, 0.2154], ["Si", 0.625, 0.375, 0.2154], ["Si", 0.875, 0.125, 0.2154], ["Si", 0.625, 0.875, 0.2154], ["Si", 0.875, 0.625, 0.2154], ["Si", 0.0, 0.25, 0.1723], ["Si", 0.25, 0.0, 0.1723], ["Si", 0.0, 0.75, 0.1723], ["Si", 0.25, 0.5, 0.1723], ["Si", 0.5, 0.25, 0.1723], ["Si", 0.75, 0.0, 0.1723], ["Si", 0.5, 0.75, 0.1723], ["Si", 0.75, 0.5, 0.1723], ["Si", 0.125, 0.125, 0.1292], ["Si", 0.375, 0.375, 0.1292], ["Si", 0.125, 0.625, 0.1292], ["Si", 0.375, 0.875, 0.1292], ["Si", 0.625, 0.125, 0.1292], ["Si", 0.875, 0.375, 0.1292], ["Si", 0.625, 0.625, 0.1292], ["Si", 0.875, 0.875, 0.1292], ["Si", 0.9995, 0.9968, 0.0864], ["Si", 0.2495, 0.252, 0.0854], ["Si", 0.9996, 0.4984, 0.0861], ["Si", 0.2511, 0.7533, 0.0843], ["Si", 0.4955, 0.0016, 0.0859], ["Si", 0.7484, 0.2534, 0.0844], ["Si", 0.4996, 0.4991, 0.0843], ["Si", 0.7503, 0.7532, 0.0876], ["Si", 0.1256, 0.3772, 0.0416], ["Si", 0.3696, 0.1247, 0.0413], ["Si", 0.1248, 0.8812, 0.0403], ["Si", 0.3761, 0.6259, 0.0407], ["Si", 0.6277, 0.3822, 0.0378], ["Si", 0.8719, 0.1174, 0.0441], ["Si", 0.629, 0.8795, 0.0448], ["Si", 0.8758, 0.6311, 0.0455], ["Si", 0.0073, 0.2319, 0.0044], ["Si", 0.2154, 0.0312, 0.9942], ["Si", 0.0137, 0.7356, 0.0009], ["Si", 0.2247, 0.5269, 0.998], ["Si", 0.5147, 0.2313, 0.0], ["Si", 0.7303, 0.0166, 0.9977], ["Si", 0.5209, 0.745, 0.0022], ["Si", 0.732, 0.5446, 0.9994], ["O", 0.9933, 0.6652, 0.6489], ["O", 0.1892, 0.8366, 0.6776], ["O", 0.0413, 0.3412, 0.6812], ["O", 0.9698, 0.979, 0.7962], ["Al", 0.1695, 0.4788, 0.9053], ["O", 0.8042, 0.915, 0.6124], ["Nd", 0.9139, 0.8864, 0.5236], ["O", 0.0161, 0.4358, 0.9074], ["O", 0.4112, 0.1593, 0.8692], ["O", 0.1195, 0.6331, 0.9892], ["Al", 0.8401, 0.3924, 0.7645], ["O", 0.4843, 0.252, 0.5156], ["O", 0.6598, 0.7048, 0.7152], ["O", 0.3545, 0.383, 0.4413], ["Al", 0.877, 0.869, 0.8238], ["Nd", 0.1048, 0.9962, 0.8882], ["Al", 0.0724, 0.4437, 0.7232], ["O", 0.6435, 0.1146, 0.8873], ["Al", 0.8651, 0.5789, 0.5315], ["O", 0.3815, 0.004, 0.6596], ["O", 0.7587, 0.9671, 0.9484], ["O", 0.6185, 0.1171, 0.989], ["Al", 0.613, 0.0548, 0.7464], ["O", 0.7101, 0.525, 0.5325], ["O", 0.0861, 0.6463, 0.8012], ["Al", 0.3114, 0.1414, 0.6741], ["O", 0.8312, 0.7547, 0.786], ["Al", 0.5591, 0.18, 0.8471], ["O", 0.9147, 0.2927, 0.971], ["O", 0.008, 0.4224, 0.4685], ["O", 0.6058, 0.1815, 0.7134], ["O", 0.5299, 0.5464, 0.7711], ["Al", 0.7814, 0.0424, 0.896], ["O", 0.7635, 0.4579, 0.6261], ["O", 0.6606, 0.5811, 0.8597], ["O", 0.3459, 0.2853, 0.7996], ["O", 0.528, 0.4953, 0.4795], ["Nd", 0.9878, 0.2936, 0.8485], ["O", 0.0132, 0.7706, 0.731], ["O", 0.215, 0.8482, 0.8482], ["O", 0.0088, 0.037, 0.4786], ["Al", 0.8805, 0.4001, 0.9332], ["Nd", 0.971, 0.4617, 0.6226], ["O", 0.3535, 0.5597, 0.5505], ["O", 0.8419, 0.443, 0.8164], ["Nd", 0.0089, 0.2532, 0.5133], ["O", 0.614, 0.6774, 0.5916], ["O", 0.3221, 0.1026, 0.5562], ["O", 0.1751, 0.6306, 0.8868], ["O", 0.3127, 0.7874, 0.7541], ["Al", 0.2877, 0.2438, 0.8495], ["O", 0.1593, 0.1453, 0.8445], ["Al", 0.8172, 0.0743, 0.6041], ["O", 0.9517, 0.7833, 0.9573], ["O", 0.3332, 0.3942, 0.7268], ["O", 0.6042, 0.3297, 0.8319], ["O", 0.2544, 0.9844, 0.9462], ["Al", 0.6644, 0.523, 0.5884], ["Nd", 0.7974, 0.7449, 0.9136], ["O", 0.1684, 0.3469, 0.5453], ["O", 0.2387, 0.1951, 0.4726], ["O", 0.7578, 0.9817, 0.7534], ["O", 0.6647, 0.1378, 0.6005], ["Nd", 0.4137, 0.8174, 0.6862], ["Al", 0.1091, 0.7237, 0.8491], ["Al", 0.6022, 0.3871, 0.5157], ["Al", 0.2943, 0.6225, 0.598], ["Al", 0.5625, 0.6349, 0.8191], ["O", 0.9455, 0.4497, 0.5512], ["O", 0.4083, 0.6584, 0.8351], ["O", 0.6383, 0.109, 0.4467], ["Al", 0.0116, 0.7323, 0.5988], ["O", 0.1394, 0.6044, 0.4403], ["O", 0.5523, 0.105, 0.796], ["O", 0.058, 0.8726, 0.5782], ["O", 0.8644, 0.8771, 0.4464], ["O", 0.2662, 0.4894, 0.9503], ["Al", 0.3633, 0.1383, 0.5042], ["O", 0.4671, 0.8156, 0.9612], ["O", 0.8588, 0.0952, 0.5487], ["O", 0.4593, 0.8921, 0.8783], ["O", 0.3082, 0.4953, 0.6325], ["O", 0.6822, 0.7188, 0.47], ["O", 0.6775, 0.8744, 0.5401], ["Al", 0.8914, 0.0785, 0.7593], ["Al", 0.7249, 0.7962, 0.5876], ["Al", 0.6865, 0.817, 0.7549], ["O", 0.9956, 0.0819, 0.716], ["O", 0.5412, 0.9158, 0.736], ["O", 0.5295, 0.4772, 0.683], ["Al", 0.7186, 0.4297, 0.8527], ["O", 0.4523, 0.0149, 0.4803], ["Nd", 0.53, 0.3222, 0.7632], ["O", 0.9357, 0.5145, 0.7419], ["O", 0.6329, 0.6529, 0.9832], ["O", 0.4498, 0.2464, 0.9554], ["O", 0.712, 0.4199, 0.7326], ["Nd", 0.6487, 0.2859, 0.6516], ["O", 0.1309, 0.6259, 0.5848], ["O", 0.267, 0.1398, 0.7285], ["O", 0.772, 0.907, 0.8644], ["O", 0.2143, 0.3751, 0.8668], ["O", 0.7221, 0.291, 0.4872], ["O", 0.31, 0.7262, 0.4796], ["O", 0.1182, 0.3613, 0.768], ["Nd", 0.2412, 0.9552, 0.6041], ["Nd", 0.6408, 0.0877, 0.531], ["Nd", 0.3542, 0.3309, 0.5771], ["O", 0.163, 0.5737, 0.7106], ["Nd", 0.1519, 0.5485, 0.5159], ["O", 0.9673, 0.6739, 0.5045], ["Al", 0.0953, 0.7086, 0.6888], ["O", 0.3482, 0.7679, 0.6121], ["O", 0.7972, 0.3466, 0.8907], ["O", 0.5997, 0.7821, 0.8012], ["Al", 0.3802, 0.4225, 0.6745], ["Nd", 0.1368, 0.9364, 0.7436], ["O", 0.86, 0.6958, 0.5759], ["O", 0.3977, 0.2699, 0.6527], ["O", 0.5661, 0.3981, 0.5743], ["O", 0.8029, 0.5289, 0.9537], ["Al", 0.6214, 0.5529, 0.722], ["Al", 0.9555, 0.6628, 0.7671], ["Nd", 0.3596, 0.7309, 0.9024], ["Nd", 0.5182, 0.692, 0.516], ["Nd", 0.4276, 0.8981, 0.8092], ["Al", 0.2501, 0.2789, 0.7561], ["O", 0.9252, 0.1076, 0.8856], ["O", 0.1074, 0.1344, 0.9823], ["O", 0.894, 0.1788, 0.6376], ["O", 0.9711, 0.7948, 0.8634], ["Al", 0.024, 0.1773, 0.6714], ["O", 0.8685, 0.2329, 0.7735], ["Nd", 0.2875, 0.5847, 0.7775], ["Nd", 0.4742, 0.0414, 0.9294], ["O", 0.1656, 0.1304, 0.6473]]}, "definitions": "The barrier for holes is the channel's valence edge less the insulator's, and that for electrons is the insulator's conduction edge less the channel's. By our own rule, the glass's valence edge passes over one filled level for every 20 anions, which in oxides usually puts it 0.2 to 0.7 eV under the highest, and with nitrogen can put it further. Its conduction edge passes over up to as many empty levels that are spread over fewer than ten atoms.", "run_times": ["r²SCAN and HSE06 on the channel's crystal in our DFT code (8 atoms): 26 s on 16 vCPUs (Intel Xeon).", "melt, quench and vibrations of the glass with PET-MAD, 6 runs (110 atoms): 1,708 to 1,842 s each on 4 vCPUs (Intel Xeon).", "r²SCAN relaxation of the glass in our DFT code, 6 runs (110 atoms): 166 to 825 s each on 16 vCPUs (AMD EPYC, Intel Xeon).", "levels of the glass in our DFT code, once with HSE06 and twice with dielectric-dependent PBE0, 6 runs (110 atoms): 182 to 276 s each on 16 vCPUs (AMD EPYC).", "melt and quench of the insulator on the channel with PET-MAD, 10 runs (224 atoms): 837 to 1,751 s each on 16 vCPUs (AMD EPYC).", "r²SCAN relaxation of the stack in our DFT code, 10 runs (224 atoms): 132 to 279 s each on 16 vCPUs (AMD EPYC, Intel Xeon)."]}